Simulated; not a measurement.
{"material": "amorphous SiO₂/largely crystalline HfO₂ with an oxide layer of Mg, at 3.6×10¹⁴ cations/cm²", "family": "thinner and thicker dipole layers between amorphous silica and largely crystalline hafnia", "design": {"dopant": "Mg", "codopant": null, "share": 50, "cations": 4}, "added_cations_1e14_per_cm2": {"Mg": 3.63}, "method": "Learned potentials made this structure. NEP89 quenched the two films, and PET-MAD relaxed them, and then, with every mass set to 25 u, melted the middle of the stack at 5000 K, held it at 3200 K for 4.5 ps, cooled it to 1400 K in 9 ps and then to 100 K, and relaxed it. r²SCAN at 500 eV (PAW, Γ point, dipole correction) then relaxed it for up to 12 steps, towards 0.12 eV/Å. Atoms tagged 0 stayed where the potentials put them, and those tagged 2 moved as one body. The undoped stacks' and crystalline oxides' values were calculated beforehand in the DFT code, with the same PAW files. A threshold shift is the vacuum step of a blank, which is the same stack with a layer of HfO₂, less this stack's. The blank's layer has as many cations as this one. What HSE06 adds to the blank is taken from a blank with eight. No cell was tested for whether bonds still join the silica to the hafnia.", "check_against_measurements": "At this dose the method failed its check. With La, Al and Y, mean shifts from the blank were 0.165 V off, where predicting no shift gives 0.166, though the three came out in the measured order. From the stack with no layer, which wasn't the check's zero, they were 0.05 V off. The measured values were interpolated or scaled from other doses, and the other elements and quantities are unchecked at this one. Measured with Mg alone, in other stacks: −0.2 V (Ritzenthaler et al., ICICDT 2015) and −0.5 V (Sato et al., VLSI Symposium 2008), both at unknown doses.", "limits": "There is no silicon channel, gate metal or fixed charge, and the layer was put at the interface by hand. The potentials have no explicit long-range electrostatics. PET-MAD's energies favour large dipoles more than r²SCAN's do, so it probably exaggerates differences between layers. The slab's free faces can set its gap. The melt's height is fixed by an assumed volume for each oxide, which the added thickness mostly repeats.", "note": "This is one small glass. Its step scatters from glass to glass by 0.6 to 1.2 V, depending on the layer, so only the mean of many is a prediction. A state's shares are as the DFT code divides it among the atoms, and another division would give other shares.", "zero_of_the_shifts": "The blank only adds HfO₂ to HfO₂, which should shift nothing, yet its vacuum step lies 0.21 ± 0.05 V from that of the stack with no layer, for an unknown cause. So the zero of these shifts is unsure by about that much, and those from the blank were mostly more negative than the measured ones.", "threshold_shift_of_all_cells_V": {"mean": -0.235, "standard_error": 0.078, "cells": 127, "mean_from_the_stack_with_no_layer": -0.021}, "r2SCAN": {"vacuum_step_hafnia_less_silica_eV": -0.544, "slab_gap_eV": 4.237, "highest_filled_state_shares": {"Si": 0.0, "O": 0.95, "Hf": 0.05, "Mg": 0.0}, "lowest_empty_state_shares": {"Si": 0.0, "O": 0.38, "Hf": 0.61, "Mg": 0.0}, "threshold_shift_V": -0.688, "largest_force_left_eV_per_angstrom": 0.088, "dopants": {"Mg": {"effective_coordination_number": 4.45, "oxygen_bond_angstrom": 2.051, "share_of_its_oxygens_on_Si": 0.67, "share_of_its_oxygens_on_Hf": 0.6}}, "Si_O_Si_bridges": 40, "oxygens_on_one_Si": 16, "O_O_bonds": 0}, "structure_from_the_learned_potentials": {"cell_angstrom": [10.5, 10.5, 27.0], "elements": "Si Si O O Si O Si O Si Si O O O O O O Si O O Si O O Si O O O O O Si O O O O Si O O Si Si O O Si O Si Si O O Si Si O O O O O O Si O O O O O O O Si O O Si O Si Si O O Si O O O Hf Hf O Hf Hf O Hf Hf O O O O O O Hf O O O O O O O O O Hf Hf O O O Hf Hf O O O Hf O O O O Hf O Hf O O Hf Hf O Hf Hf Hf Hf O O O O O Hf O Hf O O O O O Hf O O O Hf O Mg O O Mg Mg Mg O", "tags": "10101111000111100010000110110000000110011110001110101001110001100001000111221222111212212211122122212112111212222121112212112121112222112121112211111111", "positions_angstrom": [[0.484, 3.67, 12.247], [3.743, 7.962, 6.26], [7.486, 7.696, 14.722], [6.683, 7.696, 8.155], [9.361, 6.26, 11.94], [1.286, 7.87, 9.582], [8.273, 8.476, 13.582], [2.686, 5.604, 9.317], [7.82, 4.75, 7.312], [2.595, 2.684, 7.589], [5.491, 1.182, 6.426], [4.51, 2.688, 13.108], [2.925, 6.169, 13.205], [6.217, 0.555, 12.852], [5.884, 9.485, 10.34], [7.615, 5.301, 8.831], [2.109, 6.927, 8.569], [10.08, 1.79, 8.425], [6.211, 6.81, 10.572], [6.416, 6.373, 9.039], [4.412, 10.348, 8.388], [3.906, 3.559, 7.908], [4.159, 0.345, 6.852], [9.007, 1.027, 11.568], [7.449, 8.461, 12.185], [9.396, 4.462, 7.149], [4.864, 7.924, 12.43], [4.518, 1.061, 10.927], [6.806, 7.455, 6.543], [1.114, 6.364, 7.437], [6.284, 1.548, 8.922], [2.072, 2.208, 9.025], [2.573, 7.153, 5.407], [4.028, 4.717, 9.029], [5.128, 5.672, 8.376], [1.99, 3.382, 12.534], [10.164, 8.041, 9.653], [6.64, 1.864, 7.357], [7.368, 5.939, 6.287], [8.018, 5.565, 12.206], [0.075, 2.878, 15.138], [10.088, 3.008, 13.529], [10.262, 0.037, 11.412], [9.496, 8.738, 6.615], [3.752, 9.564, 5.959], [1.523, 3.654, 6.916], [4.717, 1.117, 12.565], [0.603, 2.047, 9.665], [4.625, 4.328, 10.504], [0.493, 5.216, 5.22], [0.086, 3.225, 10.712], [6.892, 3.44, 7.08], [10.079, 3.866, 16.286], [9.544, 8.254, 8.176], [1.056, 6.641, 5.845], [9.6, 6.724, 10.411], [9.748, 9.227, 10.628], [0.866, 0.696, 10.46], [3.296, 7.754, 7.824], [2.926, 1.389, 6.698], [8.011, 1.134, 6.959], [0.555, 10.278, 12.767], [4.439, 6.755, 13.53], [10.473, 7.84, 5.662], [5.292, 7.533, 5.927], [9.605, 1.288, 6.931], [10.063, 10.273, 6.55], [5.303, 0.382, 9.659], [0.107, 3.94, 6.212], [7.954, 8.522, 6.072], [10.096, 2.412, 5.823], [6.077, 8.263, 11.388], [7.97, 0.32, 17.322], [5.259, 5.341, 13.184], [1.769, 3.888, 19.964], [8.488, 0.386, 21.345], [6.758, 6.83, 16.372], [4.487, 7.392, 19.77], [3.242, 0.389, 21.355], [5.903, 2.138, 20.245], [8.712, 9.989, 13.913], [0.571, 10.101, 14.71], [3.112, 0.423, 17.678], [9.739, 3.891, 19.759], [5.94, 2.349, 18.11], [9.738, 0.389, 19.763], [4.538, 2.142, 21.721], [3.135, 5.249, 17.246], [4.488, 0.392, 19.767], [0.655, 5.639, 20.245], [7.272, 2.136, 15.053], [9.672, 7.514, 13.096], [3.089, 2.547, 17.758], [9.736, 7.39, 19.76], [1.768, 7.39, 19.965], [10.157, 1.321, 15.5], [9.786, 2.141, 21.719], [7.346, 9.14, 21.769], [7.345, 5.634, 21.774], [7.945, 1.418, 13.168], [5.902, 9.139, 20.247], [8.453, 6.848, 17.269], [5.583, 5.694, 18.145], [2.095, 2.139, 21.78], [10.288, 7.351, 17.385], [6.004, 3.654, 14.342], [5.641, 8.144, 17.359], [2.096, 9.139, 21.78], [0.571, 1.97, 18.086], [3.24, 7.389, 21.357], [7.017, 0.388, 19.954], [4.488, 3.896, 19.77], [1.768, 0.389, 19.967], [4.713, 0.124, 16.511], [0.655, 2.138, 20.249], [0.67, 5.655, 18.164], [3.979, 7.188, 17.783], [2.166, 0.345, 15.881], [9.787, 9.135, 21.72], [8.491, 7.385, 21.346], [1.354, 3.868, 17.392], [7.344, 2.136, 21.768], [6.389, 1.205, 16.607], [9.891, 0.334, 17.538], [0.654, 9.138, 20.248], [1.147, 6.869, 13.929], [7.018, 3.889, 19.955], [1.925, 8.585, 14.347], [4.772, 2.783, 15.72], [1.689, 3.122, 15.362], [7.014, 7.386, 19.961], [3.24, 3.888, 21.356], [9.786, 5.636, 21.716], [8.491, 3.886, 21.344], [0.367, 9.191, 18.246], [10.064, 9.131, 16.066], [4.537, 5.639, 21.731], [7.087, 3.171, 12.672], [2.094, 5.639, 21.776], [4.686, 3.932, 17.497], [0.636, 6.519, 15.694], [3.002, 8.889, 17.731], [4.539, 9.141, 21.726], [5.9, 5.636, 20.252], [0.198, 5.345, 12.412], [3.709, 9.405, 14.992], [4.524, 7.42, 15.008], [3.724, 0.36, 13.596], [6.445, 4.74, 11.539], [3.599, 4.291, 12.197], [3.172, 1.99, 14.714], [6.202, 4.952, 15.836]]}, "structure_after_r2SCAN": {"cell_angstrom": [10.5, 10.5, 27.0], "elements": "Si Si O O Si O Si O Si Si O O O O O O Si O O Si O O Si O O O O O Si O O O O Si O O Si Si O O Si O Si Si O O Si Si O O O O O O Si O O O O O O O Si O O Si O Si Si O O Si O O O Hf Hf O Hf Hf O Hf Hf O O O O O O Hf O O O O O O O O O Hf Hf O O O Hf Hf O O O Hf O O O O Hf O Hf O O Hf Hf O Hf Hf Hf Hf O O O O O Hf O Hf O O O O O Hf O O O Hf O Mg O O Mg Mg Mg O", "tags": "10101111000111100010000110110000000110011110001110101001110001100001000111221222111212212211122122212112111212222121112212112121112222112121112211111111", "positions_angstrom": [[0.468, 3.515, 12.217], [3.743, 7.962, 6.26], [7.44, 7.562, 14.619], [6.683, 7.696, 8.155], [9.351, 6.104, 11.828], [1.294, 7.875, 9.568], [8.268, 8.308, 13.486], [2.69, 5.606, 9.317], [7.82, 4.75, 7.312], [2.595, 2.684, 7.589], [5.491, 1.182, 6.426], [4.511, 2.561, 13.017], [2.942, 6.0, 13.059], [6.202, 0.416, 12.765], [5.845, 9.437, 10.335], [7.615, 5.301, 8.831], [2.109, 6.927, 8.569], [10.08, 1.79, 8.425], [6.131, 6.773, 10.556], [6.416, 6.373, 9.039], [4.412, 10.348, 8.388], [3.906, 3.559, 7.908], [4.159, 0.345, 6.852], [8.937, 0.92, 11.352], [7.435, 8.343, 12.102], [9.396, 4.462, 7.149], [4.853, 7.839, 12.475], [4.485, 1.019, 10.868], [6.806, 7.455, 6.543], [1.114, 6.364, 7.437], [6.284, 1.548, 8.922], [2.072, 2.208, 9.025], [2.573, 7.153, 5.407], [4.028, 4.717, 9.029], [5.128, 5.672, 8.376], [1.976, 3.259, 12.508], [10.17, 7.97, 9.643], [6.64, 1.864, 7.357], [7.368, 5.939, 6.287], [7.997, 5.417, 12.033], [0.031, 2.663, 15.043], [10.031, 2.848, 13.445], [10.237, -0.024, 11.308], [9.496, 8.738, 6.615], [3.752, 9.564, 5.959], [1.523, 3.654, 6.916], [4.705, 0.999, 12.495], [0.62, 1.944, 9.634], [4.614, 4.258, 10.472], [0.493, 5.216, 5.22], [0.077, 3.062, 10.702], [6.892, 3.44, 7.08], [10.062, 3.666, 16.182], [9.544, 8.254, 8.176], [1.056, 6.641, 5.845], [9.663, 6.585, 10.315], [9.761, 9.049, 10.737], [0.824, 0.492, 10.243], [3.296, 7.754, 7.824], [2.926, 1.389, 6.698], [8.011, 1.134, 6.959], [0.553, 10.51, 12.678], [4.433, 6.582, 13.482], [10.473, 7.84, 5.662], [5.292, 7.533, 5.927], [9.605, 1.288, 6.931], [10.063, 10.273, 6.55], [5.313, 0.352, 9.643], [0.107, 3.94, 6.212], [7.954, 8.522, 6.072], [10.096, 2.412, 5.823], [6.023, 8.205, 11.384], [7.934, 0.052, 17.11], [5.277, 5.203, 13.12], [1.771, 3.632, 19.74], [8.49, 0.131, 21.122], [6.828, 6.615, 16.286], [4.489, 7.137, 19.546], [3.244, 0.133, 21.131], [5.905, 1.883, 20.021], [8.758, 9.821, 13.747], [0.521, 9.918, 14.538], [3.026, 0.188, 17.529], [9.741, 3.635, 19.536], [5.971, 2.093, 17.905], [9.74, 0.134, 19.54], [4.54, 1.886, 21.498], [3.156, 4.974, 17.05], [4.49, 0.137, 19.544], [0.657, 5.383, 20.022], [7.3, 1.936, 14.915], [9.638, 7.328, 13.005], [3.105, 2.278, 17.568], [9.738, 7.134, 19.536], [1.77, 7.135, 19.741], [10.1, 1.112, 15.382], [9.788, 1.886, 21.496], [7.348, 8.884, 21.545], [7.347, 5.379, 21.55], [7.955, 1.266, 13.022], [5.904, 8.883, 20.024], [8.543, 6.572, 17.086], [5.612, 5.463, 17.925], [2.097, 1.884, 21.557], [10.358, 7.136, 17.198], [6.05, 3.468, 14.228], [5.712, 7.952, 17.263], [2.098, 8.884, 21.556], [0.598, 1.692, 17.888], [3.242, 7.133, 21.133], [7.019, 0.133, 19.73], [4.49, 3.641, 19.546], [1.77, 0.133, 19.743], [4.638, -0.072, 16.34], [0.657, 1.883, 20.025], [0.708, 5.427, 17.964], [4.011, 6.965, 17.497], [2.101, 0.105, 15.722], [9.789, 8.88, 21.496], [8.493, 7.13, 21.122], [1.37, 3.634, 17.246], [7.346, 1.881, 21.545], [6.356, 0.944, 16.406], [9.853, 0.093, 17.354], [0.656, 8.882, 20.024], [1.157, 6.674, 13.755], [7.02, 3.633, 19.731], [1.863, 8.444, 14.036], [4.8, 2.575, 15.565], [1.65, 2.874, 15.237], [7.016, 7.131, 19.738], [3.242, 3.633, 21.132], [9.788, 5.381, 21.493], [8.493, 3.631, 21.121], [0.411, 8.983, 18.022], [10.033, 8.862, 15.859], [4.539, 5.384, 21.508], [7.098, 3.004, 12.524], [2.096, 5.384, 21.552], [4.705, 3.686, 17.329], [0.773, 6.326, 15.536], [2.994, 8.618, 17.471], [4.541, 8.886, 21.502], [5.902, 5.381, 20.029], [0.169, 5.181, 12.326], [3.61, 9.237, 14.86], [4.409, 7.177, 15.001], [3.713, 0.212, 13.489], [6.417, 4.573, 11.448], [3.59, 4.152, 12.157], [3.156, 1.789, 14.633], [6.305, 4.758, 15.671]]}, "run_times": ["melt and quench of 2 cells with the learned potential PET-MAD, 64 runs (152 atoms): 2,771 to 5,399 s each on 4 vCPUs (AMD EPYC, Intel Xeon).", "r²SCAN relaxation, 128 runs (152 atoms): 72 to 537 s each on 16 vCPUs (AMD EPYC, Intel Xeon).", "HSE06 single point, 4 runs (152 atoms): 340 to 747 s each on 16 vCPUs (AMD EPYC, Intel Xeon)."]}